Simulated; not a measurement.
{"material": "amorphous Ho₀.₈Zr₀.₂O₁.₃₇N₀.₁₅ on GaN", "family": "amorphous insulators on GaN and silicon carbide", "design": {"channel": "GaN", "host": "Ho", "guest": "Zr", "share": 0.2, "nitrogen": 0.1}, "what": "one periodic stack of amorphous Ho₀.₈Zr₀.₂O₁.₃₇N₀.₁₅ and GaN(0001), with two interfaces", "formula": "Ga120Ho33Zr8H18N127O64", "method": "Quenched from the melt with the learned potential PET-MAD, and partly relaxed in r²SCAN (our DFT code) with the channel's inner planes held. The barriers use this stack's line-up, HSE06 edges for the channel, and dielectric-dependent PBE0 edges for the vibrating glass. The channel is two mirrored halves, whose backs are capped with hydrogen and face each other across a gap.", "check_against_measurements": {"summary": "Barriers for holes were compared with 18 photoemission values from three groups, mostly of simple oxides on GaN. A change of insulator within one group's values was 0.63 eV off, against 1.03 eV for predicting no change, but among the metal oxides alone it was hardly better than predicting no change. Barriers for electrons failed the same check (1.6 eV off, no better than no change), and oxynitrides, the interface's own dipole and the other properties are unchecked.", "properties": {"barrier for holes": {"bar": "missed, with an error in a change of 0.63 eV, where 0.5 was allowed and predicting no change gives 1.03", "least_change_taken_as_resolved": "0.65 eV"}}, "failed": {"barrier for electrons": "an error in a change of 1.63 eV, against a bar of 0.50 and 1.60 for predicting no change"}}, "caveats": ["The learned potential treated Ho as Y. DFT has Ho with its 4f shell in the core, so the edges leave out any 4f levels.", "The hybrid's gaps of these glasses can miss those of real films by about 2 eV either way. Silica's is 9.9 eV against a measured 8.9 (Afanas'ev and Stesmans, 2000), and MgO's barriers on GaN are 2.3 eV for holes and 0.1 for electrons, against a measured 1.2 and 2.8 (Supardan and colleagues, 2019)."], "caution": "Some of these results are doubtful; see the notes after them.", "quench_ps": 13.8, "barriers_ev": {"electrons": 1.189, "holes": 0.435}, "r2scan_gap_at_one_k_point_ev": 1.924, "largest_force_left_ev_angstrom": 0.038, "structure_from_learned_potential": {"lattice_angstrom": [[9.567, 5.524, 0.0], [-9.567, 5.524, 0.0], [0.0, 0.0, 45.713]], "sites_fractional": [["Ga", 0.0028, 0.5039, 0.6114], ["Ga", 0.1704, 0.832, 0.614], ["Ga", 0.0007, 0.0016, 0.614], ["Ga", 0.1686, 0.3352, 0.6162], ["Ga", 0.3422, 0.666, 0.6161], ["Ga", 0.3371, 0.1682, 0.6153], ["Ga", 0.5031, 0.501, 0.6164], ["Ga", 0.6694, 0.8388, 0.6135], ["Ga", 0.5006, 0.9963, 0.6137], ["Ga", 0.6667, 0.3286, 0.6131], ["Ga", 0.8329, 0.6674, 0.6151], ["Ga", 0.8392, 0.1769, 0.6134], ["N", 0.1759, 0.6696, 0.6], ["N", 0.3348, 0.0016, 0.6004], ["N", 0.1699, 0.1688, 0.6012], ["N", 0.3367, 0.4979, 0.6012], ["N", 0.5014, 0.8327, 0.5993], ["N", 0.5012, 0.3348, 0.6007], ["N", 0.6668, 0.668, 0.601], ["N", 0.8372, 0.006, 0.5999], ["N", 0.6669, 0.1637, 0.5994], ["N", 0.831, 0.4997, 0.5996], ["N", 0.0016, 0.8331, 0.6008], ["N", 0.0074, 0.3384, 0.5991], ["Ga", 0.1691, 0.6676, 0.5572], ["Ga", 0.3335, 0.0005, 0.5574], ["Ga", 0.1674, 0.1675, 0.5578], ["Ga", 0.3337, 0.4997, 0.558], ["Ga", 0.4997, 0.8328, 0.557], ["Ga", 0.4997, 0.3338, 0.5575], ["Ga", 0.6662, 0.6663, 0.5577], ["Ga", 0.8338, 0.0008, 0.5571], ["Ga", 0.6667, 0.1659, 0.5568], ["Ga", 0.8326, 0.5001, 0.5569], ["Ga", 0.0001, 0.8331, 0.5575], ["Ga", 0.0015, 0.3337, 0.5568], ["N", 0.0, 0.5, 0.543], ["N", 0.1667, 0.8333, 0.543], ["N", 0.0, 0.0, 0.543], ["N", 0.1667, 0.3333, 0.543], ["N", 0.3333, 0.6667, 0.543], ["N", 0.3333, 0.1667, 0.543], ["N", 0.5, 0.5, 0.543], ["N", 0.6667, 0.8333, 0.543], ["N", 0.5, 0.0, 0.543], ["N", 0.6667, 0.3333, 0.543], ["N", 0.8333, 0.6667, 0.543], ["N", 0.8333, 0.1667, 0.543], ["Ga", 0.0, 0.5, 0.5001], ["Ga", 0.1667, 0.8333, 0.5001], ["Ga", 0.0, 0.0, 0.5001], ["Ga", 0.1667, 0.3333, 0.5001], ["Ga", 0.3333, 0.6667, 0.5001], ["Ga", 0.3333, 0.1667, 0.5001], ["Ga", 0.5, 0.5, 0.5001], ["Ga", 0.6667, 0.8333, 0.5001], ["Ga", 0.5, 0.0, 0.5001], ["Ga", 0.6667, 0.3333, 0.5001], ["Ga", 0.8333, 0.6667, 0.5001], ["Ga", 0.8333, 0.1667, 0.5001], ["N", 0.1667, 0.6667, 0.4861], ["N", 0.3333, 1.0, 0.4861], ["N", 0.1667, 0.1667, 0.4861], ["N", 0.3333, 0.5, 0.4861], ["N", 0.5, 0.8333, 0.4861], ["N", 0.5, 0.3333, 0.4861], ["N", 0.6667, 0.6667, 0.4861], ["N", 0.8333, 1.0, 0.4861], ["N", 0.6667, 0.1667, 0.4861], ["N", 0.8333, 0.5, 0.4861], ["N", 0.0, 0.8333, 0.4861], ["N", 1.0, 0.3333, 0.4861], ["Ga", 0.1667, 0.6667, 0.4433], ["Ga", 0.3333, 1.0, 0.4433], ["Ga", 0.1667, 0.1667, 0.4433], ["Ga", 0.3333, 0.5, 0.4433], ["Ga", 0.5, 0.8333, 0.4433], ["Ga", 0.5, 0.3333, 0.4433], ["Ga", 0.6667, 0.6667, 0.4433], ["Ga", 0.8333, 1.0, 0.4433], ["Ga", 0.6667, 0.1667, 0.4433], ["Ga", 0.8333, 0.5, 0.4433], ["Ga", 0.0, 0.8333, 0.4433], ["Ga", 1.0, 0.3333, 0.4433], ["N", 0.0, 0.5, 0.4293], ["N", 0.1667, 0.8333, 0.4293], ["N", 0.0, 0.0, 0.4293], ["N", 0.1667, 0.3333, 0.4293], ["N", 0.3333, 0.6667, 0.4293], ["N", 0.3333, 0.1667, 0.4293], ["N", 0.5, 0.5, 0.4293], ["N", 0.6667, 0.8333, 0.4293], ["N", 0.5, 0.0, 0.4293], ["N", 0.6667, 0.3333, 0.4293], ["N", 0.8333, 0.6667, 0.4293], ["N", 0.8333, 0.1667, 0.4293], ["Ga", 0.0, 0.5, 0.3865], ["Ga", 0.1667, 0.8333, 0.3865], ["Ga", 0.0, 0.0, 0.3865], ["Ga", 0.1667, 0.3333, 0.3865], ["Ga", 0.3333, 0.6667, 0.3865], ["Ga", 0.3333, 0.1667, 0.3865], ["Ga", 0.5, 0.5, 0.3865], ["Ga", 0.6667, 0.8333, 0.3865], ["Ga", 0.5, 0.0, 0.3865], ["Ga", 0.6667, 0.3333, 0.3865], ["Ga", 0.8333, 0.6667, 0.3865], ["Ga", 0.8333, 0.1667, 0.3865], ["N", 0.1667, 0.6667, 0.3725], ["N", 0.3333, 1.0, 0.3725], ["N", 0.1667, 0.1667, 0.3725], ["N", 0.3333, 0.5, 0.3725], ["N", 0.5, 0.8333, 0.3725], ["N", 0.5, 0.3333, 0.3725], ["N", 0.6667, 0.6667, 0.3725], ["N", 0.8333, 1.0, 0.3725], ["N", 0.6667, 0.1667, 0.3725], ["N", 0.8333, 0.5, 0.3725], ["N", 0.0, 0.8333, 0.3725], ["N", 1.0, 0.3333, 0.3725], ["H", 0.3333, 1.0, 0.3502], ["H", 0.1667, 0.1667, 0.3502], ["H", 0.3333, 0.5, 0.3502], ["H", 0.5, 0.8333, 0.3502], ["H", 0.6667, 0.6667, 0.3502], ["H", 0.6667, 0.1667, 0.3502], ["H", 0.8333, 0.5, 0.3502], ["H", 0.0, 0.8333, 0.3502], ["H", 1.0, 0.3333, 0.3502], ["Ga", 0.9978, 0.4974, 0.9979], ["Ga", 0.1611, 0.8334, 0.9979], ["Ga", 0.9943, 0.9986, 0.0014], ["Ga", 0.1647, 0.3357, 0.9992], ["Ga", 0.3286, 0.6653, 0.9995], ["Ga", 0.3275, 0.1616, 0.9986], ["Ga", 0.4969, 0.5002, 0.0006], ["Ga", 0.6603, 0.8299, 0.9991], ["Ga", 0.493, 0.997, 0.0004], ["Ga", 0.6617, 0.3324, 0.0085], ["Ga", 0.8299, 0.668, 0.0001], ["Ga", 0.8315, 0.1656, 0.0], ["N", 0.1604, 0.6652, 0.0126], ["N", 0.3273, 0.9964, 0.0141], ["N", 0.1638, 0.1684, 0.0136], ["N", 0.3306, 0.5009, 0.0142], ["N", 0.4953, 0.8315, 0.0137], ["N", 0.494, 0.3306, 0.0146], ["N", 0.6637, 0.6664, 0.0143], ["N", 0.8255, 0.9974, 0.0143], ["N", 0.6627, 0.1646, 0.014], ["N", 0.8325, 0.4991, 0.0134], ["N", 0.9962, 0.8318, 0.0144], ["N", 0.9971, 0.3335, 0.0134], ["Ga", 0.1662, 0.6671, 0.0559], ["Ga", 0.332, 0.9992, 0.0565], ["Ga", 0.1665, 0.1673, 0.0564], ["Ga", 0.3326, 0.5003, 0.0567], ["Ga", 0.4995, 0.8326, 0.0565], ["Ga", 0.4968, 0.3328, 0.0578], ["Ga", 0.6666, 0.6672, 0.0567], ["Ga", 0.8321, 0.9991, 0.0568], ["Ga", 0.6663, 0.1642, 0.0577], ["Ga", 0.836, 0.5022, 0.0574], ["Ga", 0.0004, 0.8335, 0.0567], ["Ga", 0.0003, 0.3338, 0.0564], ["N", 0.0, 0.5, 0.0708], ["N", 0.1667, 0.8333, 0.0708], ["N", 0.0, 0.0, 0.0708], ["N", 0.1667, 0.3333, 0.0708], ["N", 0.3333, 0.6667, 0.0708], ["N", 0.3333, 0.1667, 0.0708], ["N", 0.5, 0.5, 0.0708], ["N", 0.6667, 0.8333, 0.0708], ["N", 0.5, 0.0, 0.0708], ["N", 0.6667, 0.3333, 0.0708], ["N", 0.8333, 0.6667, 0.0708], ["N", 0.8333, 0.1667, 0.0708], ["Ga", 0.0, 0.5, 0.1136], ["Ga", 0.1667, 0.8333, 0.1136], ["Ga", 0.0, 0.0, 0.1136], ["Ga", 0.1667, 0.3333, 0.1136], ["Ga", 0.3333, 0.6667, 0.1136], ["Ga", 0.3333, 0.1667, 0.1136], ["Ga", 0.5, 0.5, 0.1136], ["Ga", 0.6667, 0.8333, 0.1136], ["Ga", 0.5, 0.0, 0.1136], ["Ga", 0.6667, 0.3333, 0.1136], ["Ga", 0.8333, 0.6667, 0.1136], ["Ga", 0.8333, 0.1667, 0.1136], ["N", 0.1667, 0.6667, 0.1276], ["N", 0.3333, 1.0, 0.1276], ["N", 0.1667, 0.1667, 0.1276], ["N", 0.3333, 0.5, 0.1276], ["N", 0.5, 0.8333, 0.1276], ["N", 0.5, 0.3333, 0.1276], ["N", 0.6667, 0.6667, 0.1276], ["N", 0.8333, 1.0, 0.1276], ["N", 0.6667, 0.1667, 0.1276], ["N", 0.8333, 0.5, 0.1276], ["N", 0.0, 0.8333, 0.1276], ["N", 1.0, 0.3333, 0.1276], ["Ga", 0.1667, 0.6667, 0.1704], ["Ga", 0.3333, 1.0, 0.1704], ["Ga", 0.1667, 0.1667, 0.1704], ["Ga", 0.3333, 0.5, 0.1704], ["Ga", 0.5, 0.8333, 0.1704], ["Ga", 0.5, 0.3333, 0.1704], ["Ga", 0.6667, 0.6667, 0.1704], ["Ga", 0.8333, 1.0, 0.1704], ["Ga", 0.6667, 0.1667, 0.1704], ["Ga", 0.8333, 0.5, 0.1704], ["Ga", 0.0, 0.8333, 0.1704], ["Ga", 1.0, 0.3333, 0.1704], ["N", 0.0, 0.5, 0.1844], ["N", 0.1667, 0.8333, 0.1844], ["N", 0.0, 0.0, 0.1844], ["N", 0.1667, 0.3333, 0.1844], ["N", 0.3333, 0.6667, 0.1844], ["N", 0.3333, 0.1667, 0.1844], ["N", 0.5, 0.5, 0.1844], ["N", 0.6667, 0.8333, 0.1844], ["N", 0.5, 0.0, 0.1844], ["N", 0.6667, 0.3333, 0.1844], ["N", 0.8333, 0.6667, 0.1844], ["N", 0.8333, 0.1667, 0.1844], ["Ga", 0.0, 0.5, 0.2273], ["Ga", 0.1667, 0.8333, 0.2273], ["Ga", 0.0, 0.0, 0.2273], ["Ga", 0.1667, 0.3333, 0.2273], ["Ga", 0.3333, 0.6667, 0.2273], ["Ga", 0.3333, 0.1667, 0.2273], ["Ga", 0.5, 0.5, 0.2273], ["Ga", 0.6667, 0.8333, 0.2273], ["Ga", 0.5, 0.0, 0.2273], ["Ga", 0.6667, 0.3333, 0.2273], ["Ga", 0.8333, 0.6667, 0.2273], ["Ga", 0.8333, 0.1667, 0.2273], ["N", 0.1667, 0.6667, 0.2413], ["N", 0.3333, 1.0, 0.2413], ["N", 0.1667, 0.1667, 0.2413], ["N", 0.3333, 0.5, 0.2413], ["N", 0.5, 0.8333, 0.2413], ["N", 0.5, 0.3333, 0.2413], ["N", 0.6667, 0.6667, 0.2413], ["N", 0.8333, 1.0, 0.2413], ["N", 0.6667, 0.1667, 0.2413], ["N", 0.8333, 0.5, 0.2413], ["N", 0.0, 0.8333, 0.2413], ["N", 1.0, 0.3333, 0.2413], ["H", 0.3333, 1.0, 0.2636], ["H", 0.1667, 0.1667, 0.2636], ["H", 0.3333, 0.5, 0.2636], ["H", 0.5, 0.8333, 0.2636], ["H", 0.6667, 0.6667, 0.2636], ["H", 0.6667, 0.1667, 0.2636], ["H", 0.8333, 0.5, 0.2636], ["H", 0.0, 0.8333, 0.2636], ["H", 1.0, 0.3333, 0.2636], ["Zr", 0.7127, 0.1264, 0.866], ["Zr", 0.8834, 0.4876, 0.8677], ["O", 0.6422, 0.296, 0.6534], ["O", 0.3936, 0.4613, 0.7256], ["Ho", 0.335, 0.3394, 0.9329], ["O", 0.0013, 0.5208, 0.6507], ["O", 0.6811, 0.4053, 0.776], ["O", 0.5266, 0.4881, 0.8399], ["Ho", 0.1292, 0.002, 0.9317], ["Ho", 0.6858, 0.4702, 0.6805], ["Ho", 0.8911, 0.8604, 0.8698], ["O", 0.0766, 0.9967, 0.7692], ["Zr", 0.5448, 0.4221, 0.7457], ["Ho", 0.7314, 0.9485, 0.8067], ["Ho", 0.2668, 0.0347, 0.7463], ["O", 0.8102, 0.8058, 0.8237], ["N", 0.4673, 0.7613, 0.7185], ["O", 0.203, 0.3907, 0.9014], ["Ho", 0.3337, 0.7886, 0.6851], ["O", 0.0873, 0.031, 0.8447], ["O", 0.1425, 0.6166, 0.7066], ["O", 0.6464, 0.82, 0.9582], ["O", 0.223, 0.8594, 0.7763], ["O", 0.58, 0.0228, 0.8304], ["Ho", 0.8717, 0.8157, 0.7414], ["O", 0.9943, 0.4916, 0.9553], ["O", 0.6132, 0.2821, 0.9193], ["O", 0.3738, 0.9377, 0.9013], ["O", 0.1711, 0.8275, 0.6553], ["O", 0.4911, 0.9993, 0.96], ["O", 0.8203, 0.6491, 0.9603], ["O", 0.177, 0.3183, 0.7819], ["Ho", 0.0496, 0.1695, 0.7498], ["O", 0.3406, 0.1669, 0.6571], ["O", 0.7001, 0.3157, 0.8478], ["O", 0.6558, 0.1204, 0.7084], ["O", 0.8404, 0.9989, 0.7655], ["N", 0.7913, 0.5437, 0.8973], ["O", 0.3184, 0.669, 0.9587], ["Ho", 0.726, 0.5882, 0.8079], ["O", 0.408, 0.1969, 0.837], ["Zr", 0.4159, 0.6326, 0.7547], ["Ho", 0.7993, 0.304, 0.7415], ["Ho", 0.5798, 0.2064, 0.8031], ["O", 0.6836, 0.5988, 0.722], ["O", 0.9962, 0.0534, 0.9024], ["O", 0.5167, 0.2993, 0.7088], ["Ho", 0.3516, 0.3316, 0.8074], ["O", 0.2826, 0.6479, 0.8397], ["O", 0.9319, 0.6332, 0.8365], ["Zr", 0.4436, 0.1084, 0.9293], ["Ho", 0.5457, 0.3567, 0.8751], ["O", 0.4097, 0.2192, 0.773], ["N", 0.3301, 0.1725, 0.8988], ["Ho", 0.5763, 0.7002, 0.6855], ["O", 0.3793, 0.6669, 0.6558], ["O", 0.1841, 0.1463, 0.715], ["O", 0.0677, 0.5755, 0.8994], ["Ho", 0.4852, 0.8399, 0.9298], ["Zr", 0.2581, 0.0481, 0.8623], ["Ho", 0.0487, 0.2207, 0.8708], ["Ho", 0.3648, 0.8141, 0.8042], ["O", 0.6682, 0.0522, 0.9076], ["O", 0.3458, 0.6676, 0.9016], ["O", 0.9059, 0.6972, 0.7761], ["O", 0.0778, 0.849, 0.8936], ["O", 0.4835, 0.9798, 0.6542], ["Zr", 0.5217, 0.1338, 0.6817], ["Ho", 0.9789, 0.668, 0.9299], ["O", 0.1763, 0.3694, 0.959], ["N", 0.2487, 0.6236, 0.7753], ["O", 0.1375, 0.833, 0.9578], ["O", 0.7629, 0.8853, 0.7112], ["O", 0.3453, 0.9912, 0.7051], ["O", 0.8236, 0.6584, 0.6559], ["Ho", 0.079, 0.6426, 0.7516], ["O", 0.9761, 0.9923, 0.9617], ["N", 0.543, 0.8068, 0.781], ["O", 0.9994, 0.0081, 0.6549], ["Ho", 0.841, 0.0386, 0.6762], ["O", 0.1724, 0.3432, 0.6578], ["Ho", 0.3718, 0.536, 0.8664], ["O", 0.2136, 0.3626, 0.8404], ["Ho", 0.8231, 0.9985, 0.9329], ["O", 0.6643, 0.127, 0.772], ["N", 0.3268, 0.1549, 0.9579], ["O", 0.7282, 0.8113, 0.902], ["Ho", 0.6586, 0.6273, 0.9297], ["O", 0.8557, 0.4679, 0.7081], ["Ho", 0.123, 0.4553, 0.8037], ["Ho", 0.0238, 0.3891, 0.6808], ["O", 0.9439, 0.235, 0.7176], ["O", 0.8626, 0.2143, 0.653], ["Ho", 0.0564, 0.8606, 0.8058], ["O", 0.8286, 0.1702, 0.96], ["O", 0.0452, 0.8273, 0.7162], ["O", 0.5128, 0.4948, 0.6589], ["O", 0.4965, 0.4926, 0.961], ["Ho", 0.2312, 0.7536, 0.8748], ["Ho", 0.6408, 0.9553, 0.74], ["Ho", 0.8135, 0.303, 0.9281], ["O", 0.9629, 0.4318, 0.7728], ["Ho", 0.1582, 0.9953, 0.6792], ["O", 0.4878, 0.4869, 0.9008], ["Ho", 0.997, 0.6654, 0.6811], ["Ho", 0.3287, 0.334, 0.6851], ["N", 0.8935, 0.3002, 0.8829], ["Zr", 0.1811, 0.5196, 0.9304], ["O", 0.2429, 0.8859, 0.8375], ["O", 0.5087, 0.5209, 0.78], ["O", 0.6811, 0.8616, 0.6533], ["O", 0.8363, 0.0568, 0.8512]]}, "structure_after_r2scan": {"lattice_angstrom": [[9.567, 5.524, 0.0], [-9.567, 5.524, 0.0], [0.0, 0.0, 45.713]], "sites_fractional": [["Ga", 0.0052, 0.5041, 0.6115], ["Ga", 0.1718, 0.832, 0.6143], ["Ga", 0.0026, 0.0013, 0.6143], ["Ga", 0.1703, 0.3354, 0.6164], ["Ga", 0.3441, 0.6666, 0.6164], ["Ga", 0.3379, 0.1682, 0.6154], ["Ga", 0.5048, 0.501, 0.6166], ["Ga", 0.671, 0.8387, 0.6139], ["Ga", 0.5014, 0.9963, 0.6138], ["Ga", 0.6677, 0.3282, 0.6132], ["Ga", 0.8348, 0.6665, 0.615], ["Ga", 0.8409, 0.1761, 0.6136], ["N", 0.1779, 0.6703, 0.6], ["N", 0.3359, 0.0018, 0.6004], ["N", 0.171, 0.169, 0.6012], ["N", 0.3384, 0.4984, 0.6013], ["N", 0.5034, 0.8331, 0.5995], ["N", 0.5025, 0.3348, 0.6008], ["N", 0.6687, 0.6682, 0.6011], ["N", 0.8389, 0.0056, 0.6001], ["N", 0.6685, 0.1636, 0.5996], ["N", 0.8328, 0.4989, 0.5997], ["N", 0.0031, 0.8329, 0.6009], ["N", 0.0087, 0.3382, 0.5992], ["Ga", 0.1695, 0.6679, 0.5574], ["Ga", 0.3336, 0.0005, 0.5575], ["Ga", 0.1675, 0.1676, 0.558], ["Ga", 0.3339, 0.4998, 0.5582], ["Ga", 0.5, 0.8329, 0.5572], ["Ga", 0.4998, 0.3339, 0.5577], ["Ga", 0.6664, 0.6664, 0.5579], ["Ga", 0.834, 0.0008, 0.5573], ["Ga", 0.6668, 0.1659, 0.557], ["Ga", 0.8328, 0.5, 0.5571], ["Ga", 0.0003, 0.8332, 0.5576], ["Ga", 0.0018, 0.3337, 0.5569], ["N", 0.0, 0.5, 0.543], ["N", 0.1667, 0.8333, 0.543], ["N", 0.0, 0.0, 0.543], ["N", 0.1667, 0.3333, 0.543], ["N", 0.3333, 0.6667, 0.543], ["N", 0.3333, 0.1667, 0.543], ["N", 0.5, 0.5, 0.543], ["N", 0.6667, 0.8333, 0.543], ["N", 0.5, 0.0, 0.543], ["N", 0.6667, 0.3333, 0.543], ["N", 0.8333, 0.6667, 0.543], ["N", 0.8333, 0.1667, 0.543], ["Ga", 0.0, 0.5, 0.5001], ["Ga", 0.1667, 0.8333, 0.5001], ["Ga", 0.0, 0.0, 0.5001], ["Ga", 0.1667, 0.3333, 0.5001], ["Ga", 0.3333, 0.6667, 0.5001], ["Ga", 0.3333, 0.1667, 0.5001], ["Ga", 0.5, 0.5, 0.5001], ["Ga", 0.6667, 0.8333, 0.5001], ["Ga", 0.5, 0.0, 0.5001], ["Ga", 0.6667, 0.3333, 0.5001], ["Ga", 0.8333, 0.6667, 0.5001], ["Ga", 0.8333, 0.1667, 0.5001], ["N", 0.1667, 0.6667, 0.4861], ["N", 0.3333, 1.0, 0.4861], ["N", 0.1667, 0.1667, 0.4861], ["N", 0.3333, 0.5, 0.4861], ["N", 0.5, 0.8333, 0.4861], ["N", 0.5, 0.3333, 0.4861], ["N", 0.6667, 0.6667, 0.4861], ["N", 0.8333, 1.0, 0.4861], ["N", 0.6667, 0.1667, 0.4861], ["N", 0.8333, 0.5, 0.4861], ["N", 0.0, 0.8333, 0.4861], ["N", 1.0, 0.3333, 0.4861], ["Ga", 0.1667, 0.6667, 0.4433], ["Ga", 0.3333, 1.0, 0.4433], ["Ga", 0.1667, 0.1667, 0.4433], ["Ga", 0.3333, 0.5, 0.4433], ["Ga", 0.5, 0.8333, 0.4433], ["Ga", 0.5, 0.3333, 0.4433], ["Ga", 0.6667, 0.6667, 0.4433], ["Ga", 0.8333, 1.0, 0.4433], ["Ga", 0.6667, 0.1667, 0.4433], ["Ga", 0.8333, 0.5, 0.4433], ["Ga", 0.0, 0.8333, 0.4433], ["Ga", 1.0, 0.3333, 0.4433], ["N", 0.0, 0.5, 0.4293], ["N", 0.1667, 0.8333, 0.4293], ["N", 0.0, 0.0, 0.4293], ["N", 0.1667, 0.3333, 0.4293], ["N", 0.3333, 0.6667, 0.4293], ["N", 0.3333, 0.1667, 0.4293], ["N", 0.5, 0.5, 0.4293], ["N", 0.6667, 0.8333, 0.4293], ["N", 0.5, 0.0, 0.4293], ["N", 0.6667, 0.3333, 0.4293], ["N", 0.8333, 0.6667, 0.4293], ["N", 0.8333, 0.1667, 0.4293], ["Ga", 0.0, 0.5, 0.3865], ["Ga", 0.1667, 0.8333, 0.3865], ["Ga", 0.0, 0.0, 0.3865], ["Ga", 0.1667, 0.3333, 0.3865], ["Ga", 0.3333, 0.6667, 0.3865], ["Ga", 0.3333, 0.1667, 0.3865], ["Ga", 0.5, 0.5, 0.3865], ["Ga", 0.6667, 0.8333, 0.3865], ["Ga", 0.5, 0.0, 0.3865], ["Ga", 0.6667, 0.3333, 0.3865], ["Ga", 0.8333, 0.6667, 0.3865], ["Ga", 0.8333, 0.1667, 0.3865], ["N", 0.1667, 0.6667, 0.3725], ["N", 0.3333, 1.0, 0.3725], ["N", 0.1667, 0.1667, 0.3725], ["N", 0.3333, 0.5, 0.3725], ["N", 0.5, 0.8333, 0.3725], ["N", 0.5, 0.3333, 0.3725], ["N", 0.6667, 0.6667, 0.3725], ["N", 0.8333, 1.0, 0.3725], ["N", 0.6667, 0.1667, 0.3725], ["N", 0.8333, 0.5, 0.3725], ["N", 0.0, 0.8333, 0.3725], ["N", 1.0, 0.3333, 0.3725], ["H", 0.3333, 1.0, 0.3502], ["H", 0.1667, 0.1667, 0.3502], ["H", 0.3333, 0.5, 0.3502], ["H", 0.5, 0.8333, 0.3502], ["H", 0.6667, 0.6667, 0.3502], ["H", 0.6667, 0.1667, 0.3502], ["H", 0.8333, 0.5, 0.3502], ["H", 0.0, 0.8333, 0.3502], ["H", 1.0, 0.3333, 0.3502], ["Ga", 0.9987, 0.4973, 0.997], ["Ga", 0.1613, 0.8331, 0.9971], ["Ga", 0.9952, 0.9986, 0.0007], ["Ga", 0.166, 0.3359, 0.9984], ["Ga", 0.3293, 0.6655, 0.9988], ["Ga", 0.3277, 0.1614, 0.9977], ["Ga", 0.4979, 0.5006, 0.9997], ["Ga", 0.6611, 0.83, 0.9981], ["Ga", 0.4928, 0.9968, 0.9995], ["Ga", 0.6622, 0.3327, 0.0076], ["Ga", 0.831, 0.668, 0.9989], ["Ga", 0.8323, 0.1654, 0.9992], ["N", 0.1611, 0.6651, 0.0121], ["N", 0.3276, 0.9961, 0.0137], ["N", 0.1641, 0.1684, 0.0132], ["N", 0.3317, 0.5014, 0.0137], ["N", 0.4962, 0.8318, 0.0132], ["N", 0.4945, 0.3311, 0.0142], ["N", 0.665, 0.6668, 0.0136], ["N", 0.8263, 0.9974, 0.0138], ["N", 0.6632, 0.1644, 0.0135], ["N", 0.8337, 0.4994, 0.0129], ["N", 0.9969, 0.8318, 0.0139], ["N", 0.9981, 0.3337, 0.0129], ["Ga", 0.1661, 0.6671, 0.0556], ["Ga", 0.3318, 0.9991, 0.0561], ["Ga", 0.1665, 0.1674, 0.056], ["Ga", 0.3327, 0.5003, 0.0563], ["Ga", 0.4996, 0.8326, 0.0561], ["Ga", 0.4968, 0.3328, 0.0573], ["Ga", 0.6667, 0.6673, 0.0563], ["Ga", 0.8321, 0.999, 0.0564], ["Ga", 0.6662, 0.1642, 0.0572], ["Ga", 0.8361, 0.5023, 0.057], ["Ga", 0.0004, 0.8334, 0.0563], ["Ga", 0.0005, 0.3339, 0.056], ["N", 0.0, 0.5, 0.0708], ["N", 0.1667, 0.8333, 0.0708], ["N", 0.0, 0.0, 0.0708], ["N", 0.1667, 0.3333, 0.0708], ["N", 0.3333, 0.6667, 0.0708], ["N", 0.3333, 0.1667, 0.0708], ["N", 0.5, 0.5, 0.0708], ["N", 0.6667, 0.8333, 0.0708], ["N", 0.5, 0.0, 0.0708], ["N", 0.6667, 0.3333, 0.0708], ["N", 0.8333, 0.6667, 0.0708], ["N", 0.8333, 0.1667, 0.0708], ["Ga", 0.0, 0.5, 0.1136], ["Ga", 0.1667, 0.8333, 0.1136], ["Ga", 0.0, 0.0, 0.1136], ["Ga", 0.1667, 0.3333, 0.1136], ["Ga", 0.3333, 0.6667, 0.1136], ["Ga", 0.3333, 0.1667, 0.1136], ["Ga", 0.5, 0.5, 0.1136], ["Ga", 0.6667, 0.8333, 0.1136], ["Ga", 0.5, 0.0, 0.1136], ["Ga", 0.6667, 0.3333, 0.1136], ["Ga", 0.8333, 0.6667, 0.1136], ["Ga", 0.8333, 0.1667, 0.1136], ["N", 0.1667, 0.6667, 0.1276], ["N", 0.3333, 1.0, 0.1276], ["N", 0.1667, 0.1667, 0.1276], ["N", 0.3333, 0.5, 0.1276], ["N", 0.5, 0.8333, 0.1276], ["N", 0.5, 0.3333, 0.1276], ["N", 0.6667, 0.6667, 0.1276], ["N", 0.8333, 1.0, 0.1276], ["N", 0.6667, 0.1667, 0.1276], ["N", 0.8333, 0.5, 0.1276], ["N", 0.0, 0.8333, 0.1276], ["N", 1.0, 0.3333, 0.1276], ["Ga", 0.1667, 0.6667, 0.1704], ["Ga", 0.3333, 1.0, 0.1704], ["Ga", 0.1667, 0.1667, 0.1704], ["Ga", 0.3333, 0.5, 0.1704], ["Ga", 0.5, 0.8333, 0.1704], ["Ga", 0.5, 0.3333, 0.1704], ["Ga", 0.6667, 0.6667, 0.1704], ["Ga", 0.8333, 1.0, 0.1704], ["Ga", 0.6667, 0.1667, 0.1704], ["Ga", 0.8333, 0.5, 0.1704], ["Ga", 0.0, 0.8333, 0.1704], ["Ga", 1.0, 0.3333, 0.1704], ["N", 0.0, 0.5, 0.1844], ["N", 0.1667, 0.8333, 0.1844], ["N", 0.0, 0.0, 0.1844], ["N", 0.1667, 0.3333, 0.1844], ["N", 0.3333, 0.6667, 0.1844], ["N", 0.3333, 0.1667, 0.1844], ["N", 0.5, 0.5, 0.1844], ["N", 0.6667, 0.8333, 0.1844], ["N", 0.5, 0.0, 0.1844], ["N", 0.6667, 0.3333, 0.1844], ["N", 0.8333, 0.6667, 0.1844], ["N", 0.8333, 0.1667, 0.1844], ["Ga", 0.0, 0.5, 0.2273], ["Ga", 0.1667, 0.8333, 0.2273], ["Ga", 0.0, 0.0, 0.2273], ["Ga", 0.1667, 0.3333, 0.2273], ["Ga", 0.3333, 0.6667, 0.2273], ["Ga", 0.3333, 0.1667, 0.2273], ["Ga", 0.5, 0.5, 0.2273], ["Ga", 0.6667, 0.8333, 0.2273], ["Ga", 0.5, 0.0, 0.2273], ["Ga", 0.6667, 0.3333, 0.2273], ["Ga", 0.8333, 0.6667, 0.2273], ["Ga", 0.8333, 0.1667, 0.2273], ["N", 0.1667, 0.6667, 0.2413], ["N", 0.3333, 1.0, 0.2413], ["N", 0.1667, 0.1667, 0.2413], ["N", 0.3333, 0.5, 0.2413], ["N", 0.5, 0.8333, 0.2413], ["N", 0.5, 0.3333, 0.2413], ["N", 0.6667, 0.6667, 0.2413], ["N", 0.8333, 1.0, 0.2413], ["N", 0.6667, 0.1667, 0.2413], ["N", 0.8333, 0.5, 0.2413], ["N", 0.0, 0.8333, 0.2413], ["N", 1.0, 0.3333, 0.2413], ["H", 0.3333, 1.0, 0.2636], ["H", 0.1667, 0.1667, 0.2636], ["H", 0.3333, 0.5, 0.2636], ["H", 0.5, 0.8333, 0.2636], ["H", 0.6667, 0.6667, 0.2636], ["H", 0.6667, 0.1667, 0.2636], ["H", 0.8333, 0.5, 0.2636], ["H", 0.0, 0.8333, 0.2636], ["H", 1.0, 0.3333, 0.2636], ["Zr", 0.7196, 0.121, 0.8654], ["Zr", 0.8882, 0.4818, 0.8671], ["O", 0.6433, 0.295, 0.6534], ["O", 0.4079, 0.4671, 0.7244], ["Ho", 0.3397, 0.3406, 0.9321], ["O", 0.0117, 0.5217, 0.6507], ["O", 0.6919, 0.4045, 0.7758], ["O", 0.5338, 0.486, 0.8395], ["Ho", 0.1298, 0.9998, 0.9314], ["Ho", 0.6891, 0.4692, 0.6807], ["Ho", 0.9013, 0.8706, 0.8692], ["O", 0.0816, 0.9938, 0.7685], ["Zr", 0.5537, 0.4225, 0.7457], ["Ho", 0.7404, 0.9431, 0.8063], ["Ho", 0.2743, 0.0365, 0.7466], ["O", 0.826, 0.806, 0.8225], ["N", 0.4732, 0.763, 0.7186], ["O", 0.2094, 0.3925, 0.9004], ["Ho", 0.3379, 0.7889, 0.6858], ["O", 0.0988, 0.0348, 0.8444], ["O", 0.1461, 0.6176, 0.7068], ["O", 0.6477, 0.8207, 0.9571], ["O", 0.2319, 0.8608, 0.7758], ["O", 0.5918, 0.0226, 0.829], ["Ho", 0.8793, 0.8153, 0.7416], ["O", 0.9952, 0.4903, 0.9542], ["O", 0.6159, 0.2767, 0.9192], ["O", 0.3762, 0.939, 0.899], ["O", 0.1712, 0.8266, 0.6556], ["O", 0.4877, 0.9962, 0.9592], ["O", 0.8237, 0.6488, 0.9591], ["O", 0.191, 0.3226, 0.7809], ["Ho", 0.0577, 0.1697, 0.75], ["O", 0.3398, 0.1668, 0.6571], ["O", 0.707, 0.3131, 0.8469], ["O", 0.6631, 0.1164, 0.7077], ["O", 0.8481, 0.0012, 0.7656], ["N", 0.7926, 0.536, 0.8965], ["O", 0.3205, 0.6701, 0.9579], ["Ho", 0.7423, 0.5853, 0.8077], ["O", 0.4173, 0.1964, 0.8366], ["Zr", 0.4248, 0.6337, 0.7547], ["Ho", 0.8088, 0.3016, 0.7409], ["Ho", 0.5879, 0.2066, 0.8024], ["O", 0.6957, 0.5967, 0.7219], ["O", 0.0023, 0.0569, 0.9022], ["O", 0.5203, 0.2983, 0.7085], ["Ho", 0.3635, 0.3347, 0.8074], ["O", 0.2938, 0.6508, 0.8392], ["O", 0.938, 0.6219, 0.8346], ["Zr", 0.4421, 0.1067, 0.9281], ["Ho", 0.5536, 0.3572, 0.8746], ["O", 0.4181, 0.2196, 0.773], ["N", 0.3358, 0.1752, 0.8979], ["Ho", 0.5802, 0.6993, 0.6859], ["O", 0.3849, 0.671, 0.6559], ["O", 0.1903, 0.147, 0.7154], ["O", 0.0724, 0.5754, 0.8984], ["Ho", 0.4874, 0.8406, 0.9295], ["Zr", 0.2687, 0.0476, 0.8618], ["Ho", 0.0581, 0.2214, 0.8703], ["Ho", 0.3741, 0.8152, 0.8041], ["O", 0.6704, 0.0459, 0.9069], ["O", 0.3511, 0.6688, 0.9009], ["O", 0.917, 0.6958, 0.7755], ["O", 0.0758, 0.8465, 0.8934], ["O", 0.4831, 0.9796, 0.6542], ["Zr", 0.5274, 0.1331, 0.6823], ["Ho", 0.9806, 0.6661, 0.9285], ["O", 0.1805, 0.3693, 0.9581], ["N", 0.2594, 0.6274, 0.7751], ["O", 0.1383, 0.8311, 0.9569], ["O", 0.7671, 0.8807, 0.7115], ["O", 0.3477, 0.9909, 0.705], ["O", 0.8278, 0.652, 0.6555], ["Ho", 0.0898, 0.6451, 0.7518], ["O", 0.9771, 0.99, 0.9611], ["N", 0.5533, 0.8063, 0.7807], ["O", 0.0031, 0.0066, 0.6551], ["Ho", 0.846, 0.0357, 0.677], ["O", 0.1768, 0.344, 0.6579], ["Ho", 0.3776, 0.5349, 0.866], ["O", 0.222, 0.3646, 0.8396], ["Ho", 0.8259, 0.9967, 0.9321], ["O", 0.6665, 0.1274, 0.7702], ["N", 0.3257, 0.1552, 0.9571], ["O", 0.7388, 0.8116, 0.9017], ["Ho", 0.6631, 0.6262, 0.9284], ["O", 0.8582, 0.4562, 0.7058], ["Ho", 0.1345, 0.4563, 0.8027], ["Ho", 0.0243, 0.385, 0.6807], ["O", 0.9487, 0.23, 0.7177], ["O", 0.8678, 0.2109, 0.6532], ["Ho", 0.0642, 0.8606, 0.8054], ["O", 0.8285, 0.1669, 0.9592], ["O", 0.0474, 0.8268, 0.7156], ["O", 0.5166, 0.4948, 0.6588], ["O", 0.5001, 0.4945, 0.96], ["Ho", 0.2358, 0.7512, 0.8738], ["Ho", 0.6498, 0.9554, 0.74], ["Ho", 0.815, 0.2995, 0.9274], ["O", 0.9778, 0.4308, 0.771], ["Ho", 0.162, 0.9945, 0.6799], ["O", 0.4936, 0.4853, 0.9], ["Ho", 0.0007, 0.662, 0.6814], ["Ho", 0.3331, 0.3337, 0.6852], ["N", 0.8993, 0.2952, 0.8825], ["Zr", 0.1847, 0.5196, 0.9296], ["O", 0.2455, 0.8819, 0.8367], ["O", 0.5173, 0.5188, 0.7799], ["O", 0.6862, 0.8608, 0.6538], ["O", 0.8445, 0.0507, 0.8513]]}, "definitions": "The barrier for holes is the channel's valence edge less the insulator's, and that for electrons is the insulator's conduction edge less the channel's. By our own rule, the glass's valence edge passes over one filled level for every 20 anions, which in oxides usually puts it 0.2 to 0.7 eV under the highest, and with nitrogen can put it further. Its conduction edge passes over up to as many empty levels that are spread over fewer than ten atoms.", "notes_on_the_results": {"known_limit": "Against 12 measured cases on GaN and SiC, ten of this method's conduction edges were within about 0.8 eV, as often high as low. MgO's was about 3 eV too low, and that of an oxide of Al and Ti 1.5 eV too high. So a change in the barrier for electrons between insulators was no better than predicting none. Where our DFT code holds a lanthanide's 4f shell in the core, it uses pslibrary's PAW files with an added f projector. That projector was set by agreement with VASP, so a repeat in VASP isn't wholly independent. "}, "run_times": ["r²SCAN and HSE06 on the channel's crystal in our DFT code (4 atoms): 11 s on 16 vCPUs (Intel Xeon).", "melt, quench and vibrations of the glass with PET-MAD, 6 runs (101 atoms): 1,975 to 2,127 s each on 4 vCPUs (AMD EPYC).", "r²SCAN relaxation of the glass in our DFT code, 6 runs (101 atoms): 141 to 811 s each on 16 vCPUs (AMD EPYC, Intel Xeon).", "levels of the glass in our DFT code, once with HSE06 and twice with dielectric-dependent PBE0, 6 runs (101 atoms): 231 to 613 s each on 16 vCPUs (AMD EPYC, Intel Xeon).", "melt and quench of the insulator on the channel with PET-MAD, 10 runs (280 atoms): 1,167 to 1,548 s each on 16 vCPUs (AMD EPYC, Intel Xeon).", "r²SCAN relaxation of the stack in our DFT code, 10 runs (370 atoms): 350 to 778 s each on 16 vCPUs (AMD EPYC, Intel Xeon)."]}